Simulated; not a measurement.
{"formula": "BaSc2S4", "space_group": "Pnma", "property": "Seebeck coefficient against doping and temperature", "of": {"carriers": "electrons"}, "method": {"name": "Boltzmann equation at a constant relaxation time, on r²SCAN's bands with spin–orbit coupling", "program": "The DFT code and BoltzTraP2 26.3.1", "known_error": "In our only tests with gaps over 1 eV in r²SCAN, on three oxides and TiCoSb, whose gaps reach 2.2 eV, it fell short of all 14 measured coefficients, typically by a third. Our checks add no k-points between the lines that a note describes, so a value can occasionally be off by several times what they show, above all where many bands cross near an edge, as in a supercell."}, "notes": ["Each mass is that of one parabolic band with as many electrons and the same conductivity or Seebeck coefficient.", "The values without an axis are for grains of all orientations side by side.", "While one sign of carrier conducts, the coefficient depends on how the relaxation time changes with energy, and not on its length. The second set of values has scattering in proportion to the density of states, which in doped crystals missed measurements by more, nearly always falling short, and sometimes had the wrong sign.", "The highest power factor is sought among the dopings of 10¹⁷ to 10²¹ per cm³ that give the coefficient the carriers' own sign, and leave the Fermi level within 0.5 eV of the gap.", "Doping only moves the Fermi level in the static crystal's bands, which is crude at 10²¹ per cm³. Phonon drag and polarons are left out, and whether the crystal can be so doped or so heated isn't calculated.", "The remaining notes are on the crystal's structure and ground state.", "The gap in r²SCAN is typically 20 to 30% too narrow, by our tests."], "structure": {"cell": {"a": 11.963, "b": 3.841, "c": 13.92}, "sites": [["Ba", "4c", 0.2404, 0.25, 0.1651], ["Sc", "4c", 0.0626, 0.25, 0.3929], ["Sc", "4c", 0.0776, 0.25, 0.9002], ["S", "4c", 0.0794, 0.25, 0.5746], ["S", "4c", 0.295, 0.25, 0.8503], ["S", "4c", 0.3824, 0.25, 0.5221], ["S", "4c", 0.475, 0.25, 0.2836]], "relaxed_in": "r²SCAN", "starting_structure": "a calculated one from the Alexandria database"}, "values": {"net_doping_per_cm3": [1e+18, 1e+19, 1e+20, 1e+21], "seebeck_coefficient_microvolt_per_K": {"300 K": [-450, -256, -95, -21], "600 K": [-541, -344, -161, -46], "900 K": [-595, -397, -208, -73]}, "seebeck_coefficient_with_scattering_by_density_of_states_microvolt_per_K": {"300 K": [-402, -211, -62, 4], "600 K": [-490, -294, -115, 4], "900 K": [-539, -342, -153, -3]}, "seebeck_coefficient_by_axis_microvolt_per_K": {"a": {"300 K": [-448, -254, -92, -11], "600 K": [-537, -340, -156, -34], "900 K": [-587, -389, -198, -57]}, "b": {"300 K": [-450, -256, -95, -25], "600 K": [-542, -346, -164, -54], "900 K": [-600, -402, -214, -83]}, "c": {"300 K": [-450, -257, -96, -10], "600 K": [-540, -343, -158, -23], "900 K": [-586, -388, -195, -42]}}, "conductivity_over_relaxation_time_1e18_per_ohm_m_s": {"300 K": [0.046, 0.45, 4.3, 29], "600 K": [0.043, 0.43, 4.2, 28], "900 K": [0.04, 0.4, 3.9, 27]}, "conductivity_over_relaxation_time_by_axis_1e18_per_ohm_m_s": {"a": {"300 K": [0.021, 0.21, 2.0, 9.9], "600 K": [0.02, 0.2, 1.9, 10], "900 K": [0.018, 0.18, 1.7, 9.9]}, "b": {"300 K": [0.084, 0.83, 8.0, 61], "600 K": [0.08, 0.79, 7.7, 60], "900 K": [0.075, 0.75, 7.3, 56]}, "c": {"300 K": [0.032, 0.32, 3.1, 14], "600 K": [0.03, 0.3, 2.9, 15], "900 K": [0.028, 0.27, 2.6, 14]}}, "undoped_seebeck_coefficient_microvolt_per_K": {"900 K": -310}, "undoped_seebeck_coefficient_with_scattering_by_density_of_states_microvolt_per_K": {"900 K": -666}, "undoped_seebeck_coefficient_by_axis_microvolt_per_K": {"a": {"900 K": 242}, "b": {"900 K": -584}, "c": {"900 K": -270}}, "undoped_conductivity_over_relaxation_time_1e18_per_ohm_m_s": {"900 K": 0.0002}, "undoped_conductivity_over_relaxation_time_by_axis_1e18_per_ohm_m_s": {"a": {"900 K": 0.00015}, "b": {"900 K": 0.00032}, "c": {"900 K": 0.00014}}, "undoped_carriers_of_each_sign_per_cm3": {"900 K": 3300000000000000.0}, "fermi_level_above_the_conduction_band_bottom_eV": {"300 K": [-0.07, -0.01, 0.1, 0.43], "600 K": [-0.2, -0.07, 0.08, 0.41], "900 K": [-0.35, -0.17, 0.04, 0.38]}, "conductivity_mass_in_electron_masses": {"300 K": [0.62, 0.62, 0.65, 0.99], "600 K": [0.65, 0.65, 0.68, 1.0], "900 K": [0.7, 0.7, 0.73, 1.1]}, "seebeck_mass_in_electron_masses": {"300 K": [0.71, 0.71, 0.73, 0.69], "600 K": [0.72, 0.72, 0.73, 0.78], "900 K": [0.73, 0.73, 0.74, 0.84]}, "highest_power_factor_over_relaxation_time_1e10_W_per_m_K2_s": {"300 K": 4.1, "600 K": 11, "900 K": 18}, "doping_at_that_power_factor_per_cm3": {"300 K": 5e+19, "600 K": 1e+20, "900 K": 2e+20}, "seebeck_coefficient_at_that_power_factor_microvolt_per_K": {"300 K": -131, "600 K": -143, "900 K": -151}, "gap_of_these_bands_eV": 1.65}, "ground_state": {"method": "r²SCAN", "program": "dft", "energy_above_hull_meV_per_atom": 0, "magnetic_order": "none"}, "notes_on_the_results": {"notes": ["The bands have a gap of 1.65 eV, against a gap of 1.67 eV without spin–orbit coupling.", "The sums count the calculated bands' states within 1.2 eV of the band edges, with BoltzTraP2's limit on the Fermi function's argument (fd._FD_XMAX) set to 60. For the second set, our script finds the mean squared velocity at each energy in bins of 0.005 meV, on up to eight randomly shifted k-meshes.", "BoltzTraP2 interpolated the bands from 414 k-points that symmetry leaves distinct, and misses further points near the edges by about 2 meV. The crystal's lattice planes lie up to 13.9 Å apart, so each k-point near a band edge was put on a line of 16 across the zone, at right angles to those planes. As a check, the sums were repeated with lines of half as many, and with a Fourier series that is smoother from one line to the next, each time with other random shifts. That changes the given tables of Seebeck coefficients and conductivities by 4% or less, with a coefficient's size taken as at least 86 μV/K and at most 500.", "The undoped values hang on the gap, and the coefficient above all on the assumption that electrons and holes have the same relaxation time. At 900 K they hold only for a perfect crystal, since a real one's defects can outnumber so few carriers. At 300 and 600 K so few carriers cross the gap that they aren't given."]}, "run_times": {"this_property": ["r²SCAN+SOC single point with band energies, 3 runs (28 atoms, 20 k-points): from 27 s (bands at 22 k-points) to 90 s (bands at 63 k-points) on 16 vCPUs (Intel Xeon), summing to 3.4 min.", "r²SCAN+SOC single point with band energies, 2 runs (28 atoms, 20 k-points): 2.6 min (bands at 154 k-points) and 9.7 min (bands at 153 k-points) on 16 vCPUs (Intel Xeon).", "BoltzTraP2, band interpolation and Boltzmann transport, 3 runs (28 atoms, 26 bands): from 12 s (221 irreducible k-points) to 16 s (414 irreducible k-points) on 4 vCPUs (Intel Xeon), summing to 43 s.", "Together these used 4.2 vCPU-hours."]}}